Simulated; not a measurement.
{"material": "amorphous SiO₂/largely crystalline HfO₂ with an oxide layer of 75% Ga and 25% La", "family": "dipole layers between amorphous silica and largely crystalline hafnia", "design": {"dopant": "Ga", "codopant": "La", "share": 25}, "added_cations_1e14_per_cm2": {"Ga": 5.44, "La": 1.81}, "method": "Learned potentials made this structure. NEP89 quenched the two films, and PET-MAD relaxed them, and then, with every mass set to 25 u, melted the middle of the stack at 5000 K, held it at 3200 K for 4.5 ps, cooled it to 1400 K in 9 ps and then to 100 K, and relaxed it. r²SCAN at 500 eV (PAW, Γ point, dipole correction) then relaxed it for up to 12 steps, towards 0.12 eV/Å. Atoms tagged 0 stayed where the potentials put them, and those tagged 2 moved as one body. The undoped stacks' and crystalline oxides' values were calculated beforehand in the DFT code, with the same PAW files. A threshold shift is the vacuum step of a blank, which is the same stack with a layer of HfO₂, less this stack's.", "check_against_measurements": "This method missed its check: for six elements, differences between mean shifts were 0.32 V off, where 0.25 was allowed and predicting no change gives 0.44. That supports a large change's direction, and not its size. The other quantities are unchecked. No measured shift was compared for Ga.", "limits": "There is no silicon channel, gate metal or fixed charge, and the layer was put at the interface by hand. The potentials have no explicit long-range electrostatics. PET-MAD's energies favour large dipoles more than r²SCAN's do, so it probably exaggerates differences between layers. The slab's free faces can set its gap. The melt's height is fixed by an assumed volume for each oxide, which the added thickness mostly repeats.", "note": "This is one small glass. Its step scatters from glass to glass by 0.6 to 1.2 V, depending on the layer, so only the mean of many is a prediction. A state's shares are as the DFT code divides it among the atoms, and another division would give other shares.", "zero_of_the_shifts": "The blank only adds HfO₂ to HfO₂, which should shift nothing, yet its vacuum step lies 0.26 ± 0.05 V from that of the stack with no layer, for an unknown cause. So the zero of these shifts is unsure by about that much, and those from the blank were mostly more negative than the measured ones. This layer's mean shift is negative from the blank and positive from the stack with no layer, so the calculation doesn't show which way it moves a threshold.", "threshold_shift_of_all_cells_V": {"mean": -0.151, "standard_error": 0.07, "cells": 128, "mean_from_the_stack_with_no_layer": 0.114}, "r2SCAN": {"vacuum_step_hafnia_less_silica_eV": -1.954, "slab_gap_eV": 4.187, "highest_filled_state_shares": {"O": 0.95, "Si": 0.02, "Hf": 0.0, "La": 0.01, "Ga": 0.02}, "lowest_empty_state_shares": {"O": 0.4, "Si": 0.0, "Hf": 0.6, "La": 0.0, "Ga": 0.0}, "threshold_shift_V": 0.986, "largest_force_left_eV_per_angstrom": 0.06, "dopants": {"Ga": {"effective_coordination_number": 3.92, "oxygen_bond_angstrom": 1.85, "share_of_its_oxygens_on_Si": 0.58, "share_of_its_oxygens_on_Hf": 0.32}, "La": {"effective_coordination_number": 5.49, "oxygen_bond_angstrom": 2.45, "share_of_its_oxygens_on_Si": 0.33, "share_of_its_oxygens_on_Hf": 0.67}}, "Si_O_Si_bridges": 42, "oxygens_on_one_Si": 12, "O_O_bonds": 0}, "structure_from_the_learned_potentials": {"cell_angstrom": [10.5, 10.5, 29.0], "elements": "O O O Si O O Si O O Si Si Si O O Si Si O Si O Si O Si Si Si O O Si O Si O O O Si Si O O Si O O Si O O Si O O O O O O O O O O Si O Si Si O O Si O O O O O O O O Si O O O O Hf Hf O O O O O O O O Hf Hf O O Hf O O O Hf O O O O Hf Hf O O O O Hf O Hf O O O Hf O Hf Hf O O O O O Hf Hf Hf O O O Hf Hf O O Hf O Hf O O O Hf O Hf O O O O Hf O Hf O O O O O La Ga O Ga O Ga O Ga O La O O Ga O O Ga", "tags": "01101111001111000100001000001101110101111011110100001100111001111000101021211221222121121211111111222211122221221211122112212211122222112112221111111111111111111111", "positions_angstrom": [[9.99, 1.163, 5.392], [6.623, 1.568, 10.637], [6.313, 6.589, 12.487], [6.334, 0.602, 7.182], [10.047, 8.302, 9.366], [8.068, 4.681, 14.04], [9.559, 5.062, 13.61], [0.381, 9.154, 11.514], [8.33, 4.993, 7.884], [7.31, 4.896, 9.148], [10.446, 1.681, 9.257], [4.476, 8.915, 9.856], [8.408, 10.023, 10.786], [0.17, 2.858, 10.302], [10.016, 8.405, 7.772], [2.273, 7.023, 7.002], [2.165, 5.665, 6.104], [6.843, 7.252, 11.153], [5.89, 4.426, 8.468], [10.462, 2.546, 6.181], [2.137, 4.033, 8.173], [7.879, 7.685, 5.958], [4.094, 3.824, 11.656], [8.198, 4.75, 6.267], [9.816, 9.944, 7.271], [5.176, 10.099, 6.63], [4.969, 8.501, 6.852], [7.59, 0.715, 6.163], [7.117, 2.904, 11.408], [7.019, 6.315, 9.84], [8.616, 7.689, 7.396], [5.838, 3.854, 11.959], [0.472, 4.18, 11.144], [9.442, 8.768, 10.792], [2.608, 6.528, 8.527], [7.812, 3.873, 10.302], [9.007, 10.452, 5.946], [9.909, 6.563, 14.126], [3.623, 4.921, 10.502], [7.671, 0.61, 9.863], [2.486, 0.315, 11.668], [3.49, 7.952, 6.407], [6.486, 10.038, 15.093], [8.427, 7.7, 11.467], [8.867, 1.486, 9.342], [4.88, 10.032, 15.078], [8.546, 9.016, 5.195], [9.795, 4.855, 12.01], [6.987, 0.029, 8.546], [0.841, 7.789, 7.051], [8.214, 6.169, 5.424], [1.482, 3.083, 5.82], [5.639, 8.322, 10.84], [3.994, 0.909, 11.368], [6.249, 7.796, 6.114], [5.566, 3.624, 7.069], [2.428, 5.159, 9.36], [7.454, 9.714, 13.777], [0.896, 0.372, 9.578], [2.477, 4.132, 6.588], [10.492, 2.224, 7.764], [8.058, 2.363, 12.592], [4.596, 0.022, 10.131], [2.794, 8.805, 10.076], [3.793, 3.908, 13.275], [5.664, 2.043, 7.382], [4.088, 3.887, 6.441], [4.992, 8.235, 8.44], [1.638, 9.864, 10.67], [6.736, 4.058, 6.02], [1.029, 5.322, 10.149], [9.41, 3.754, 5.837], [3.599, 0.436, 21.792], [8.921, 0.619, 19.67], [2.187, 5.693, 22.276], [10.106, 5.527, 19.798], [4.948, 5.63, 19.901], [8.807, 2.194, 23.756], [8.809, 9.19, 23.757], [2.441, 5.753, 20.151], [1.072, 0.443, 21.991], [6.323, 3.944, 21.992], [0.75, 9.194, 23.803], [6.306, 5.749, 18.421], [10.103, 0.442, 23.383], [2.23, 1.543, 14.379], [2.236, 4.356, 15.379], [2.188, 9.193, 22.277], [0.57, 2.179, 16.565], [8.808, 5.694, 23.758], [2.625, 0.48, 18.056], [8.734, 3.954, 19.682], [4.844, 2.284, 19.438], [7.853, 0.328, 18.088], [4.798, 4.416, 17.665], [7.077, 9.011, 16.218], [3.89, 7.49, 19.659], [4.184, 4.251, 15.747], [8.851, 7.437, 21.799], [3.558, 9.19, 23.75], [8.851, 0.438, 21.8], [0.749, 2.194, 23.804], [1.471, 9.221, 18.092], [5.14, 9.142, 19.97], [1.139, 5.908, 18.527], [6.324, 0.445, 21.991], [3.598, 3.94, 21.793], [1.07, 3.943, 21.988], [4.851, 7.443, 23.378], [0.057, 7.811, 18.623], [7.439, 9.194, 22.284], [2.186, 2.194, 22.276], [7.981, 9.164, 20.048], [5.997, 2.193, 23.805], [5.552, 5.363, 15.035], [7.572, 5.714, 20.162], [7.673, 2.212, 20.177], [4.85, 0.442, 23.377], [10.103, 3.942, 23.382], [1.286, 1.967, 18.512], [2.522, 7.399, 18.047], [1.072, 7.442, 21.99], [6.324, 7.444, 21.993], [3.715, 3.946, 19.619], [4.851, 3.942, 23.377], [5.998, 5.692, 23.805], [10.476, 5.298, 17.06], [6.551, 9.115, 18.291], [5.242, 7.455, 18.074], [7.438, 2.194, 22.283], [3.556, 2.191, 23.747], [3.558, 5.694, 23.748], [0.751, 5.692, 23.803], [10.103, 7.442, 23.382], [7.069, 1.106, 15.305], [8.959, 7.294, 19.702], [3.6, 7.438, 21.792], [2.428, 2.158, 20.179], [2.094, 3.931, 18.291], [8.848, 3.941, 21.8], [7.438, 5.694, 22.285], [5.997, 9.195, 23.804], [4.02, 0.382, 19.603], [0.224, 0.106, 18.951], [1.691, 3.701, 12.055], [2.537, 9.179, 20.014], [10.036, 2.49, 19.317], [7.76, 7.263, 18.135], [6.329, 2.09, 17.462], [6.444, 5.163, 13.5], [4.774, 0.962, 12.768], [0.524, 3.973, 16.047], [3.875, 2.441, 10.855], [8.198, 1.019, 13.779], [5.242, 0.11, 17.969], [4.085, 1.051, 14.445], [9.833, 0.352, 14.291], [9.281, 8.498, 14.993], [0.841, 9.626, 16.194], [0.017, 3.854, 14.279], [1.99, 3.364, 13.764], [4.631, 2.37, 15.658], [7.566, 4.13, 18.07], [0.787, 0.778, 15.306]]}, "structure_after_r2SCAN": {"cell_angstrom": [10.5, 10.5, 29.0], "elements": "O O O Si O O Si O O Si Si Si O O Si Si O Si O Si O Si Si Si O O Si O Si O O O Si Si O O Si O O Si O O Si O O O O O O O O O O Si O Si Si O O Si O O O O O O O O Si O O O O Hf Hf O O O O O O O O Hf Hf O O Hf O O O Hf O O O O Hf Hf O O O O Hf O Hf O O O Hf O Hf Hf O O O O O Hf Hf Hf O O O Hf Hf O O Hf O Hf O O O Hf O Hf O O O O Hf O Hf O O O O O La Ga O Ga O Ga O Ga O La O O Ga O O Ga", "tags": "01101111001111000100001000001101110101111011110100001100111001111000101021211221222121121211111111222211122221221211122112212211122222112112221111111111111111111111", "positions_angstrom": [[9.99, 1.163, 5.392], [6.607, 1.572, 10.6], [6.363, 6.57, 12.506], [6.334, 0.602, 7.182], [10.045, 8.307, 9.365], [8.023, 4.564, 14.046], [9.511, 4.984, 13.624], [0.375, 9.162, 11.51], [8.33, 4.993, 7.884], [7.31, 4.896, 9.148], [10.462, 1.68, 9.257], [4.474, 8.895, 9.861], [8.389, 10.014, 10.79], [0.194, 2.847, 10.313], [10.016, 8.405, 7.772], [2.273, 7.023, 7.002], [2.165, 5.665, 6.104], [6.851, 7.242, 11.16], [5.89, 4.426, 8.468], [10.462, 2.546, 6.181], [2.137, 4.033, 8.173], [7.879, 7.685, 5.958], [4.084, 3.808, 11.644], [8.198, 4.75, 6.267], [9.816, 9.944, 7.271], [5.176, 10.099, 6.63], [4.969, 8.501, 6.852], [7.59, 0.715, 6.163], [7.113, 2.891, 11.383], [7.026, 6.312, 9.844], [8.616, 7.689, 7.396], [5.829, 3.836, 11.935], [0.462, 4.179, 11.148], [9.439, 8.77, 10.789], [2.608, 6.528, 8.527], [7.815, 3.869, 10.294], [9.007, 10.452, 5.946], [9.846, 6.475, 14.172], [3.612, 4.911, 10.499], [7.674, 0.609, 9.858], [2.495, 0.294, 11.679], [3.49, 7.952, 6.407], [6.471, 10.019, 15.06], [8.436, 7.694, 11.465], [8.886, 1.476, 9.361], [4.869, 10.022, 15.052], [8.546, 9.016, 5.195], [9.773, 4.822, 12.024], [6.987, 0.029, 8.546], [0.841, 7.789, 7.051], [8.214, 6.169, 5.424], [1.482, 3.083, 5.82], [5.619, 8.287, 10.855], [3.995, 0.895, 11.363], [6.249, 7.796, 6.114], [5.566, 3.624, 7.069], [2.416, 5.158, 9.359], [7.44, 9.681, 13.752], [0.916, 0.374, 9.577], [2.477, 4.132, 6.588], [10.492, 2.224, 7.764], [8.061, 2.323, 12.549], [4.598, 0.002, 10.134], [2.792, 8.79, 10.084], [3.802, 3.875, 13.271], [5.664, 2.043, 7.382], [4.088, 3.887, 6.441], [4.992, 8.235, 8.44], [1.642, 9.858, 10.671], [6.736, 4.058, 6.02], [1.015, 5.322, 10.15], [9.41, 3.754, 5.837], [3.646, 0.438, 21.771], [8.948, 0.626, 19.645], [2.234, 5.695, 22.256], [10.127, 5.53, 19.793], [4.978, 5.628, 19.874], [8.855, 2.196, 23.735], [8.857, 9.192, 23.736], [2.471, 5.754, 20.131], [1.119, 0.445, 21.97], [6.37, 3.946, 21.971], [0.797, 9.196, 23.782], [6.329, 5.75, 18.387], [10.15, 0.444, 23.363], [2.232, 1.522, 14.374], [2.225, 4.358, 15.361], [2.235, 9.195, 22.256], [0.59, 2.153, 16.557], [8.856, 5.696, 23.738], [2.649, 0.466, 18.032], [8.763, 3.956, 19.657], [4.878, 2.287, 19.422], [7.895, 0.326, 18.057], [4.824, 4.409, 17.635], [7.064, 9.004, 16.196], [3.914, 7.489, 19.631], [4.177, 4.258, 15.719], [8.898, 7.439, 21.778], [3.605, 9.193, 23.729], [8.898, 0.44, 21.779], [0.796, 2.196, 23.783], [1.486, 9.213, 18.079], [5.163, 9.146, 19.943], [1.158, 5.9, 18.523], [6.371, 0.447, 21.97], [3.645, 3.942, 21.772], [1.117, 3.945, 21.968], [4.898, 7.445, 23.357], [0.086, 7.805, 18.629], [7.486, 9.196, 22.263], [2.233, 2.196, 22.255], [8.006, 9.169, 20.03], [6.044, 2.195, 23.784], [5.528, 5.388, 15.012], [7.594, 5.718, 20.138], [7.709, 2.219, 20.158], [4.898, 0.444, 23.356], [10.15, 3.944, 23.362], [1.311, 1.954, 18.49], [2.542, 7.394, 18.028], [1.12, 7.444, 21.969], [6.371, 7.446, 21.972], [3.753, 3.942, 19.587], [4.898, 3.945, 23.356], [6.045, 5.694, 23.784], [10.478, 5.242, 17.094], [6.574, 9.126, 18.266], [5.265, 7.458, 18.057], [7.485, 2.196, 22.262], [3.603, 2.193, 23.726], [3.605, 5.696, 23.727], [0.798, 5.694, 23.782], [10.15, 7.444, 23.362], [7.06, 1.082, 15.264], [8.976, 7.296, 19.678], [3.647, 7.441, 21.771], [2.46, 2.153, 20.156], [2.13, 3.924, 18.275], [8.895, 3.943, 21.779], [7.486, 5.696, 22.264], [6.045, 9.197, 23.784], [4.046, 0.39, 19.573], [0.263, 0.106, 18.964], [1.688, 3.738, 12.07], [2.562, 9.178, 20.0], [10.048, 2.491, 19.258], [7.79, 7.266, 18.108], [6.365, 2.104, 17.412], [6.422, 5.114, 13.482], [4.79, 0.971, 12.754], [0.531, 3.953, 16.037], [3.848, 2.424, 10.849], [8.193, 0.984, 13.736], [5.275, 0.124, 17.949], [4.093, 1.054, 14.429], [9.822, 0.337, 14.28], [9.258, 8.47, 14.955], [0.821, 9.608, 16.193], [-0.015, 3.79, 14.289], [1.986, 3.342, 13.76], [4.64, 2.381, 15.637], [7.593, 4.136, 18.049], [0.781, 0.752, 15.289]]}, "run_times": ["melt and quench of 2 cells with the learned potential PET-MAD, 64 runs (164 atoms): 2,254 to 5,695 s each on 4 vCPUs (AMD EPYC, Intel Xeon).", "r²SCAN relaxation, 128 runs (164 atoms): 129 to 1,368 s each on 16 vCPUs (AMD EPYC, Intel Xeon).", "HSE06 single point, 4 runs (164 atoms): 398 to 776 s each on 16 vCPUs (AMD EPYC)."]}